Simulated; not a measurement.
{"material": "amorphous Zr₆₇Ti₁₇Hf₁₆ oxide", "family": "optical oxide films and glasses", "design": {"base": "Zr", "second": "Ti", "second_percent": 17, "third": "Hf", "third_percent": 16, "fourth": null, "fourth_percent": 0}, "nominal_atomic_percent": {"Hf": 5.33, "O": 66.67, "Ti": 5.67, "Zr": 22.33}, "method": "One cell of this glass, which learned potentials quenched from the melt and DFT then relaxed. One cell's values scatter about the glass's. Springs kept the hot anions from pairing. So fast a quench leaves more disorder than a real glass has, and the composition may really crystallise or unmix. VASP then calculated the cells in r²SCAN+rVV10 at one k-point, without spin. A cell counts as relaxed if no force is over 0.15 eV/Å. A learned potential proposes how the ions follow a strain or a field, and directions in which it slides are pinned. That can leave one cell's modulus a fifth too high. The moduli are Voigt's averages, an upper bound. Neighbours are counted within 1.32 times the cation's usual distance to its three nearest anions, and their means are over the cations. The mean bond length averages each kind of bond's median. The formation energy is from the elements' crystals and molecules, whose runs had their own cutoff and k-meshes, with no correction. The electrons' responses are plain r²SCAN's. The spectrum is of independent electrons on a finer mesh, with the empty bands raised by HSE06's shift. Tauc's line is fitted where α is 30,000 to 200,000 per cm, and no gap is given where it ends well below the cells' lowest transitions. The index is at 633 nm, from ε∞ in a finite field, with that spectrum's dispersion.", "check_against_measurements": {"summary": "Against measurements on dense films and bulk glasses of oxides and oxynitrides, this method's mean error, and its root-mean-square error in a change, were: density 1% low and 5% (45 cases); Young's modulus 18% low and 21% (29 cases); index 1% high and 3% (34 cases); dielectric constant κ 3% low and 37% (76 cases); Tauc gap 13% low and 23% (31 cases, and 1 with no value). Over amorphous materials of all sorts, they were 1% high and 2% for 50 bond lengths, and 1% high and 13% for 53 coordination numbers. No formation energy or thermal conductivity was compared.", "properties": {"density": {"bar": "met", "least_change_taken_as_resolved": "12%"}, "Young's modulus": {"bar": "missed, with an error in a change of 21% (23% among films), against a bar of 11% and 64% for predicting no change", "least_change_taken_as_resolved": "26%"}, "refractive index": {"bar": "missed, with an error in a change of 4.1% among films, against a bar of 3.5% and 19% for predicting no change", "least_change_taken_as_resolved": "7%"}, "dielectric constant κ": {"bar": "missed, with an error in a change of 37% (45% among films), against a bar of 15% and 90% for predicting no change", "least_change_taken_as_resolved": "57%"}, "Tauc gap": {"bar": "missed, with an error in a change of 23%, against a bar of 9% and 39% for predicting no change", "least_change_taken_as_resolved": "26%"}, "mean bond length": {"bar": "missed, with an error in a change of 2.7% among films, against a bar of 2% and 22% for predicting no change", "least_change_taken_as_resolved": "4%"}, "mean coordination number": {"bar": "missed, with an error in a change of 13% (15% among films), against a bar of 10% and 69% for predicting no change", "least_change_taken_as_resolved": "17%"}}}, "known_limit": "In the comparison with measurements, five of nine films with much La or Zr had a calculated κ of 1.6 to 1.8 times the measured one, though two of LaLuO₃ had a third too little. So a rise in κ that comes from adding either may not be real.", "atoms_in_the_cell": {"Hf": 5, "O": 66, "Ti": 6, "Zr": 22}, "density_g_per_cm3": 5.87, "youngs_modulus_gpa": 140.534, "mean_coordination": 6.424, "mean_bond_length_angstrom": 2.095, "formation_energy_ev_per_atom": -3.607, "static_dielectric_constant": 24.012, "refractive_index": 2.216, "tauc_gap_ev": 4.589, "bulk_modulus_gpa": 118.196, "shear_modulus_gpa": 53.975, "electronic_dielectric_constant": 4.726, "hse06_gap_between_levels_at_gamma_ev": 4.135, "failures": [], "structure_from_the_learned_potential": {"cubic_cell_side_angstrom": 10.686, "positions_angstrom": {"Hf": [[0.729, 6.138, 6.667], [8.142, 2.338, 0.803], [9.682, 10.248, 0.243], [7.86, 2.629, 4.114], [0.113, 1.733, 2.674]], "O": [[7.009, 6.34, 1.056], [1.935, 10.579, 6.141], [0.812, 0.552, 0.97], [7.215, 10.343, 6.943], [0.672, 8.433, 2.399], [0.956, 2.937, 9.496], [4.69, 9.965, 6.323], [5.346, 9.954, 1.681], [1.495, 7.752, 5.563], [3.181, 8.806, 1.101], [1.096, 2.408, 4.36], [6.434, 3.522, 0.725], [0.211, 8.657, 10.468], [8.912, 4.192, 4.882], [0.677, 10.582, 3.742], [5.784, 10.152, 8.963], [6.098, 3.683, 3.496], [2.868, 0.349, 9.654], [2.518, 5.445, 7.815], [3.492, 2.957, 9.098], [1.268, 5.846, 2.586], [1.477, 4.866, 5.103], [7.447, 0.337, 0.201], [8.749, 8.607, 3.863], [9.531, 6.392, 10.259], [8.028, 4.35, 7.604], [9.286, 1.52, 9.91], [4.792, 1.678, 7.055], [3.818, 3.486, 0.832], [7.279, 7.881, 6.167], [5.666, 4.691, 9.07], [9.441, 1.451, 4.415], [4.686, 1.358, 4.237], [9.175, 0.71, 1.903], [6.898, 1.606, 2.449], [4.151, 4.007, 5.886], [6.478, 8.315, 2.956], [1.251, 3.19, 1.637], [9.272, 3.234, 2.444], [7.407, 7.24, 8.837], [6.203, 5.265, 6.089], [4.425, 7.283, 7.217], [3.267, 9.292, 3.775], [10.096, 6.467, 4.85], [9.65, 1.604, 7.304], [7.003, 10.586, 4.402], [6.611, 2.309, 8.891], [7.215, 6.058, 3.919], [4.353, 6.099, 2.274], [0.239, 4.313, 7.493], [2.105, 6.218, 0.066], [9.855, 9.738, 5.892], [4.698, 8.012, 9.722], [8.566, 8.848, 1.268], [0.94, 7.366, 8.293], [3.077, 1.124, 2.004], [2.046, 2.366, 6.803], [9.508, 6.64, 7.207], [8.692, 3.937, 10.265], [3.485, 3.861, 3.427], [2.892, 9.066, 7.931], [6.894, 2.317, 5.855], [9.522, 6.184, 2.263], [4.412, 7.192, 4.576], [4.897, 1.401, 0.227], [8.98, 9.684, 9.037]], "Ti": [[2.566, 3.448, 5.035], [5.25, 3.038, 10.107], [5.664, 0.781, 5.611], [2.028, 3.664, 8.166], [7.812, 7.046, 2.515], [8.028, 9.426, 5.486]], "Zr": [[0.018, 8.579, 4.318], [5.986, 8.36, 7.899], [0.215, 0.992, 5.802], [3.357, 8.512, 5.787], [7.303, 10.137, 2.271], [9.597, 3.212, 8.523], [10.418, 4.91, 3.569], [7.607, 0.515, 8.762], [5.918, 3.595, 7.222], [2.999, 7.249, 8.842], [3.211, 0.445, 7.568], [2.79, 5.03, 1.631], [4.53, 8.108, 2.656], [4.492, 9.999, 10.545], [8.129, 5.834, 5.926], [4.889, 2.283, 2.41], [5.104, 5.225, 4.328], [2.344, 2.036, 0.176], [0.308, 6.984, 0.955], [7.401, 5.512, 10.015], [9.673, 7.78, 8.873], [2.086, 10.038, 2.28]]}}, "structure_relaxed_by_dft": {"cubic_cell_side_angstrom": 10.627, "positions_angstrom": {"Hf": [[0.738, 6.049, 6.558], [8.031, 2.309, 0.821], [9.652, 10.193, 0.249], [7.818, 2.596, 4.106], [0.084, 1.72, 2.764]], "O": [[6.947, 6.273, 0.949], [2.006, 10.427, 6.144], [0.785, 0.689, 0.982], [7.21, 10.256, 6.889], [0.517, 8.615, 2.205], [0.993, 2.995, 9.584], [4.741, 9.862, 6.273], [5.269, 9.943, 1.729], [1.514, 7.643, 5.468], [3.129, 8.775, 1.101], [1.207, 2.207, 4.442], [6.269, 3.426, 0.848], [0.263, 8.668, 10.267], [8.918, 4.163, 4.799], [0.673, 10.484, 3.782], [5.691, 10.174, 8.85], [6.089, 3.638, 3.539], [2.818, 0.286, 9.647], [2.532, 5.358, 7.789], [3.513, 2.803, 8.969], [1.272, 6.174, 2.65], [1.46, 4.752, 5.016], [7.361, 0.306, 0.197], [8.696, 8.592, 3.77], [9.51, 6.397, 10.073], [7.99, 4.345, 7.642], [9.227, 1.513, 9.906], [4.811, 1.649, 6.996], [3.647, 3.552, 0.766], [7.246, 7.817, 6.064], [5.604, 4.685, 9.043], [9.428, 1.429, 4.451], [4.676, 1.347, 4.228], [9.113, 0.643, 1.937], [6.845, 1.56, 2.457], [4.126, 3.962, 5.891], [6.437, 8.232, 2.86], [1.028, 3.573, 2.123], [9.138, 3.153, 2.426], [7.405, 7.287, 8.697], [6.193, 5.213, 6.057], [4.388, 7.198, 7.164], [3.202, 9.249, 3.765], [10.039, 6.431, 4.777], [9.584, 1.554, 7.329], [7.007, 10.531, 4.372], [6.541, 2.312, 8.935], [7.176, 6.011, 3.836], [4.329, 6.057, 2.276], [0.265, 4.227, 7.447], [2.064, 6.199, 0.066], [9.863, 9.543, 5.874], [4.741, 7.951, 9.679], [8.507, 8.74, 1.179], [0.995, 7.33, 8.142], [2.911, 1.285, 2.096], [2.023, 2.252, 6.842], [9.484, 6.539, 7.136], [8.595, 3.925, 10.259], [3.51, 3.849, 3.418], [2.973, 9.026, 7.949], [6.908, 2.28, 5.877], [9.464, 6.126, 2.128], [4.415, 7.185, 4.557], [4.7, 1.417, 0.287], [8.93, 9.679, 8.983]], "Ti": [[2.584, 3.358, 5.001], [5.175, 3.104, 10.07], [5.676, 0.739, 5.569], [2.018, 3.623, 8.146], [7.751, 6.979, 2.392], [8.035, 9.338, 5.436]], "Zr": [[0.03, 8.421, 4.193], [5.917, 8.354, 7.799], [0.27, 0.886, 5.83], [3.306, 8.482, 5.776], [7.287, 10.058, 2.259], [9.552, 3.188, 8.532], [10.397, 4.848, 3.385], [7.57, 0.532, 8.684], [5.868, 3.55, 7.184], [3.001, 7.175, 8.813], [3.256, 0.459, 7.581], [2.67, 5.053, 1.737], [4.476, 8.061, 2.645], [4.522, 9.92, 10.501], [8.113, 5.788, 5.829], [4.851, 2.303, 2.402], [5.093, 5.218, 4.308], [2.408, 1.94, 0.131], [0.303, 7.035, 0.874], [7.422, 5.554, 9.814], [9.674, 7.812, 8.694], [2.072, 10.044, 2.296]]}}, "run_times": ["melt and quench on the learned potential PET-MAD-S 1.6 (with VASP's single points, to correct its pressure), 6 runs (99 to 102 atoms): 5,567 to 6,886 s each on 4 vCPUs (AMD EPYC).", "r²SCAN+rVV10 relaxation in VASP, 6 runs (99 to 102 atoms): 403 to 1,859 s each on 16 vCPUs (AMD EPYC, Intel Xeon).", "r²SCAN response to a field in VASP, 4 runs (99 to 102 atoms): 1,447 to 2,183 s each on 16 vCPUs (AMD EPYC, Intel Xeon).", "r²SCAN+rVV10 force constants in VASP, 4 runs (99 to 102 atoms): 548 to 839 s each on 16 vCPUs (AMD EPYC).", "r²SCAN+rVV10 elastic constants in VASP, 6 runs (99 to 102 atoms): 1,043 to 1,610 s each on 16 vCPUs (AMD EPYC).", "HSE06 levels in VASP, 4 runs (99 to 102 atoms): 196 to 417 s each on 16 vCPUs (AMD EPYC).", "r²SCAN optical spectrum in VASP, 4 runs (99 to 102 atoms): 546 to 1,205 s each on 16 vCPUs (AMD EPYC, Intel Xeon)."]}